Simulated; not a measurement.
{"formula": "TbAgPb", "space_group": "P6_3mc", "property": "Seebeck coefficient against doping and temperature", "of": {"carriers": "holes"}, "method": {"name": "Boltzmann equation at a constant relaxation time, on HSE06's bands without spin–orbit coupling, as our own script fitted them to its levels and r²SCAN's", "program": "Our DFT code and BoltzTraP2 26.3.1", "known_error": "In our tests on five undoped semimetals at 300 K, it had the wrong sign in two, and missed the measured coefficients by 8 to 79 μV/K, while it gave another, Fe₂VAl, a false gap of about 1 eV. In later tests with our DFT code on ScAs and WSi₂, whose bands overlap by over 1 eV, it had the right signs, and missed their small coefficients by up to 7 μV/K. Our only test on a doped crystal whose bands overlap by over 0.1 eV in r²SCAN was Cu₃SbSe₄, which is really a semiconductor, and there it missed measured coefficients by up to 370 μV/K. Those tests were with spin–orbit coupling."}, "notes": ["Each mass is that of one parabolic band with as many holes and the same conductivity or Seebeck coefficient. Those are of the holes alone, and count the undoped crystal's own among them.", "The values without an axis are for grains of all orientations side by side.", "While one sign of carrier conducts, the coefficient depends on how the relaxation time changes with energy, and not on its length. The second set of values has scattering in proportion to the density of states, which in doped crystals missed measurements by more, nearly always falling short, and sometimes had the wrong sign. Among undoped semimetals it had the measured sign in CoSi, NbP, NbAs, TaAs and ScAs, but on r²SCAN's bands not in Fe₂VAl.", "Doping only moves the Fermi level in the static crystal's bands, which is crude at 10²¹ per cm³. Phonon drag and polarons are left out, and whether the crystal can be so doped or so heated isn't calculated.", "The remaining notes are on the crystal's structure and ground state.", "Tb is calculated as trivalent, with its 4f electrons held in the core, so their moment and levels are left out. Its PAW file is pslibrary's, regenerated with an added f projector that was set by agreement with VASP.", "The ground state's values with spin–orbit coupling are our DFT code's without it, plus the changes that VASP finds in r²SCAN, since our DFT code can't add it with our PAW files that hold 4f electrons in the core."], "caution": "Some of these results are doubtful; see the notes after them.", "values": {"net_doping_per_cm3": [1e+18, 1e+19, 1e+20, 1e+21], "seebeck_coefficient_microvolt_per_K": {"300 K": [-12, -12, -12, 5], "600 K": [-22, -22, -21, 12], "900 K": [-28, -28, -26, 18]}, "seebeck_coefficient_with_scattering_by_density_of_states_microvolt_per_K": {"300 K": [9, 9, 10, -29], "600 K": [22, 22, 24, -33], "900 K": [30, 29, 29, -26]}, "seebeck_coefficient_by_axis_microvolt_per_K": {"a": {"300 K": [-12, -12, -11, 2], "600 K": [-21, -21, -20, 6], "900 K": [-27, -27, -25, 9]}, "c": {"300 K": [-15, -14, -13, 16], "600 K": [-27, -26, -23, 34], "900 K": [-35, -34, -29, 49]}}, "conductivity_over_relaxation_time_1e18_per_ohm_m_s": {"300 K": [79, 79, 76, 68], "600 K": [79, 79, 77, 70], "900 K": [80, 80, 78, 72]}, "conductivity_over_relaxation_time_by_axis_1e18_per_ohm_m_s": {"a": {"300 K": [99, 99, 96, 81], "600 K": [99, 99, 96, 83], "900 K": [99, 99, 96, 85]}, "c": {"300 K": [39, 39, 37, 43], "600 K": [40, 40, 38, 44], "900 K": [42, 42, 40, 46]}}, "undoped_seebeck_coefficient_microvolt_per_K": {"300 K": -12, "600 K": -22, "900 K": -28}, "undoped_seebeck_coefficient_with_scattering_by_density_of_states_microvolt_per_K": {"300 K": 9, "600 K": 22, "900 K": 30}, "undoped_seebeck_coefficient_by_axis_microvolt_per_K": {"a": {"300 K": -12, "600 K": -21, "900 K": -27}, "c": {"300 K": -15, "600 K": -27, "900 K": -35}}, "undoped_conductivity_over_relaxation_time_1e18_per_ohm_m_s": {"300 K": 79, "600 K": 79, "900 K": 80}, "undoped_conductivity_over_relaxation_time_by_axis_1e18_per_ohm_m_s": {"a": {"300 K": 99, "600 K": 99, "900 K": 99}, "c": {"300 K": 39, "600 K": 40, "900 K": 42}}, "undoped_carriers_of_each_sign_per_cm3": {"300 K": 3.7e+20, "600 K": 3.9e+20, "900 K": 4.2e+20}, "fermi_level_below_the_valence_band_top_eV": {"300 K": [0.79, 0.79, 0.81, 1.14], "600 K": [0.8, 0.8, 0.82, 1.13], "900 K": [0.81, 0.82, 0.84, 1.11]}, "conductivity_mass_in_electron_masses": {"300 K": [0.21, 0.21, 0.22, 0.41], "600 K": [0.22, 0.22, 0.23, 0.41], "900 K": [0.24, 0.24, 0.24, 0.41]}, "seebeck_mass_in_electron_masses": {"300 K": [0.2, 0.2, 0.2, 0.16], "600 K": [0.19, 0.19, 0.19, 0.24], "900 K": [0.19, 0.19, 0.19, 0.31]}, "highest_power_factor_over_relaxation_time_1e10_W_per_m_K2_s": {"300 K": 0.15, "600 K": 1.0, "900 K": 2.3}, "doping_at_that_power_factor_per_cm3": {"300 K": 1e+21, "600 K": 1e+21, "900 K": 1e+21}, "seebeck_coefficient_at_that_power_factor_microvolt_per_K": {"300 K": 5, "600 K": 12, "900 K": 18}, "overlap_of_these_bands_eV": 0.98}, "structure": {"cell": {"a": 4.776, "c": 7.532}, "sites": [["Tb", "2a", 0, 0, 0], ["Ag", "2b", "1/3", "2/3", 0.1817], ["Pb", "2b", "1/3", "2/3", 0.7809]], "relaxed_in": "r²SCAN", "starting_structure": "a calculated one from the Materials Project"}, "ground_state": {"method": "r²SCAN", "program": "our DFT code", "energy_above_hull_meV_per_atom": 0, "magnetic_order_without_4f_moments": "none"}, "notes_on_the_results": {"notes": ["The bands are r²SCAN's, corrected by a fit to HSE06's own levels at 98 k-points. Near the edges the fit misses a point that is left out of it by about 22 meV, on average.", "The bands have an overlap of 0.98 eV, against an overlap of 0.88 eV in r²SCAN. A narrow gap or an overlap can change much with the method, and these results with it. The 4f electrons of Tb are held in the core. That leaves out their moments, which would scatter the carriers, and their levels, which may lie in the gap and trap them.", "Within 0.3 eV of their top, the valence bands have maxima at a point near k = (0, 0, 0.12) (2 valleys, shared by 2 bands). Here k is in the reciprocal axes of the conventional cell. Near the valence band's top the fit misses one of HSE06's own levels by 39 meV, so a valley there may be only the fit's, and the holes' masses and coefficients may be well off. Valleys with a barrier of under 15 meV between them count as one.", "These bands leave out spin–orbit coupling, which our DFT code can't give with the PAW files that we made to hold 4f in the core. It would change the coefficient wherever it splits or moves a band's edge, and may well split the holes', which several bands share. In VASP's r²SCAN, the bands have an overlap of 0.86 eV with it, and an overlap of 0.88 eV without.", "BoltzTraP2 interpolated the bands from 661 k-points that symmetry leaves distinct, and misses further points in and around the overlap by about 3 meV.", "If the real crystal has a gap, even HSE06 may leave it too narrow or closed, since the structure was relaxed without one, which can move the bonds that set it.", "The undoped crystal's own electrons and holes change the coefficient by 10 μV/K or more up to 10²⁰ per cm³ at 300 K, up to 10²⁰ at 600 K and up to 10²⁰ at 900 K, and the second set's often at heavier doping and lower temperature too. Those values, of which some even have their sign reversed, hang on the overlap, and on giving electrons and holes the same relaxation time.", "The undoped values hang on the overlap, and the coefficient above all on the assumption that electrons and holes have the same relaxation time. At 300, 600 and 900 K the two sets disagree even in its sign, so the bands alone don't settle it.", "The highest power factor is sought among the dopings of 10¹⁷ to 10²¹ per cm³ that give the coefficient the carriers' own sign, and leave the Fermi level within 0.5 eV of the overlap. At 300, 600 and 900 K it is still rising at one of those limits. At 300, 600 and 900 K its coefficient is under 100 μV/K in size, so the carriers' own conduction of heat would leave a poor thermoelectric.", "The remaining notes are on the crystal's structure and ground state.", "Learned potentials relaxed some other structures of this formula and put them higher, and DFT didn't calculate them, so one may still be lower."]}, "run_times": {"this_property": ["Our DFT code, r²SCAN single point with band energies, 5 runs (6 atoms, 486 k-points): from 12 s (bands at 10 k-points) to 31 s (bands at 175 k-points) on 4 vCPUs (AMD EPYC), summing to 86 s.", "Our DFT code, r²SCAN single point with band energies, 2 runs (6 atoms, 486 k-points): 10 s (bands at 246 k-points) and 13 s (bands at 242 k-points) on 16 vCPUs (AMD EPYC).", "Gaussian-process model of a hybrid's correction to the bands, 5 runs: 1 to 2 s each on 4 vCPUs (AMD EPYC), summing to 8 s.", "Our DFT code, HSE06 single point with band energies, 4 runs (6 atoms, 75 k-points, light settings): from 2.5 min (bands at 20 k-points) to 3.5 min (bands at 28 k-points) on 16 vCPUs (AMD EPYC), summing to 11 min.", "BoltzTraP2, band interpolation and Boltzmann transport (6 atoms, 12 bands, 661 irreducible k-points): 28 s on 4 vCPUs (AMD EPYC).", "BoltzTraP2, band interpolation and search for valleys (6 atoms, 12 bands, 661 irreducible k-points): 22 s on 4 vCPUs (AMD EPYC).", "Together these used 3.2 vCPU-hours."]}}